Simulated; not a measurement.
{"material": "TiN(001) on Al-ended Ti₂AlC(0001) (211 MAX structure)", "family": "metal films on conducting carbides and nitrides", "design": {"metal": "TiN(001)", "substrate": "Ti2AlC(0001):Al"}, "interface": "TiN(001) on Al-ended Ti₂AlC(0001) (211 MAX structure)", "metal_structure": "rock salt", "model": "A clean film on a clean face, at 0 K. It is strained to a common cell with at least six of its atoms to a layer, and never to a smaller one or a multiple of that, even where the two lattices match, so it usually meets the face at many different sites. The work of adhesion is the work to part them, or twice the metal's surface energy if that is less. The contact angle follows from it by the Young–Dupré equation.", "method": "r²SCAN+rVV10 with PAW at 450 eV, in the DFT code. The learned potential PET-MAD searched for the face's reconstruction and the film's placing, and DFT relaxed the lowest that it found, with the ceramic's lower half held and the film's outer layers rigid. There is no dipole correction. Each material's crystal and surface energy, and an insulator's band edges, were calculated once beforehand, and aren't among this design's timed runs.", "check_against_measurements": {"summary": "The work of adhesion was compared with published wetting, mostly read at second hand (Samsonov 1980, Xiao 1996, Nicholas 1998, Frage 2002, and others). Nearly all is of liquid drops, whose works were divided by 0.78, the median ratio of the liquids' measured tensions to the calculated surface energies. Only six pairs on these crystals were scored, too few for a verdict. Changes between Ag, Cu, Co and Ni on TiN were 0.89 J/m² off, against 1.68 for predicting none. The one change of substrate was 2.7 J/m² off, against a single doubtful angle for Co on ZrN, so the least change is supported only for a change of metal. On TiN and TiC, Ag, Cu, Co and Sn came out 0.5 to 1.2 J/m² too high. Pairs that reacted in the laboratory or were disputed were left out, though some are allowed here, such as Co on TiC. The angle was not scored, and the height is unchecked. Those six are all on the rock salt structure. Two that were found later, Cu on Mo₂C and Ag on Ti₂SnC, were missed by 0.1 and 0.2 J/m². The second was calculated to wet fully, so its value is just twice silver's surface energy. The other structures are unchecked, as are films of Sb, Bi and compounds.", "properties": {"work of adhesion": {"bar": "missed, with an error in a change of 1.30 J/m² where at most 0.45 was allowed, on 4 independent changes where 8 were needed", "least_change_taken_as_resolved": "1.5 J/m²"}}}, "warnings": ["This face's ending names its highest atoms, or an ionic crystal's highest cation, which needn't make up its whole outer plane.", "The film is perfectly ordered, and none of its elements is let gather at a face. Its contact angle is only formal."], "work_of_adhesion_J_per_m2": 1.48, "work_to_part_J_per_m2": 1.48, "work_to_part_before_sides_relax_J_per_m2": 2.03, "work_to_part_by_PET_MAD_J_per_m2": 0.88, "contact_angle_degrees": 100, "metal_surface_energy_J_per_m2": 1.78, "ceramic_surface_energy_mean_of_both_faces_J_per_m2": 2.33, "first_layer_above_highest_ceramic_atom_angstrom": 2.18, "first_layer_to_nearest_ceramic_atom": {"N–Al": {"least_angstrom": 2.04, "mean_angstrom": 2.51}, "N–Ti": {"least_angstrom": 4.62, "mean_angstrom": 4.78}, "N–C": {"least_angstrom": 5.64, "mean_angstrom": 5.89}, "Ti–Al": {"least_angstrom": 2.73, "mean_angstrom": 2.82}, "Ti–Ti": {"least_angstrom": 4.51, "mean_angstrom": 4.8}, "Ti–C": {"least_angstrom": 5.8, "mean_angstrom": 5.94}}, "in_the_top_angstrom_of_a_cell_of_the_bare_face": "1 Al", "area_angstrom2": 96.6, "film_principal_strains": [0.0207, -0.0357], "angle_as_laid_between_film_shortest_in_plane_bond_and_face_shortest_repeat_degrees": 3.2, "k_mesh": [3, 3, 1], "crystals": ["Ti₂AlC is indexed in P63/mmc, with a = 3.049 Å, c = 13.687 Å, as DFT relaxed it. It started from the Materials Project's entry mp-12990, which PET-MAD relaxed first."], "structure_relaxed_by_PET_MAD": {"cell_angstrom": [[4.574, 7.923, 0.0], [-10.673, 2.641, 0.0], [0.0, 0.0, 31.217]], "elements": ["Al", "Al", "Al", "Al", "Al", "Al", "Al", "Al", "Al", "Al", "Al", "Al", "Ti", "Ti", "Ti", "Ti", "Ti", "Ti", "Ti", "Ti", "Ti", "Ti", "Ti", "Ti", "C", "C", "C", "C", "C", "C", "C", "C", "C", "C", "C", "C", "Ti", "Ti", "Ti", "Ti", "Ti", "Ti", "Ti", "Ti", "Ti", "Ti", "Ti", "Ti", "Al", "Al", "Al", "Al", "Al", "Al", "Al", "Al", "Al", "Al", "Al", "Al", "Ti", "Ti", "Ti", "Ti", "Ti", "Ti", "Ti", "Ti", "Ti", "Ti", "Ti", "Ti", "C", "C", "C", "C", "C", "C", "C", "C", "C", "C", "C", "C", "Ti", "Ti", "Ti", "Ti", "Ti", "Ti", "Ti", "Ti", "Ti", "Ti", "Ti", "Ti", "Ti", "Ti", "Ti", "Ti", "Ti", "Ti", "Ti", "Ti", "Ti", "Ti", "Ti", "N", "N", "N", "N", "N", "N", "N", "N", "N", "N", "N", "Ti", "Ti", "Ti", "Ti", "Ti", "Ti", "Ti", "Ti", "Ti", "Ti", "Ti", "N", "N", "N", "N", "N", "N", "N", "N", "N", "N", "N", "Ti", "Ti", "Ti", "Ti", "Ti", "Ti", "Ti", "Ti", "Ti", "Ti", "Ti", "N", "N", "N", "N", "N", "N", "N", "N", "N", "N", "N", "Ti", "Ti", "Ti", "Ti", "Ti", "Ti", "Ti", "Ti", "Ti", "Ti", "Ti", "N", "N", "N", "N", "N", "N", "N", "N", "N", "N", "N"], "positions_angstrom": [[-7.847, 6.054, 16.784], [-4.941, 6.56, 17.203], [-0.912, 6.444, 17.224], [-9.274, 3.279, 17.151], [-6.238, 3.552, 16.847], [-2.929, 4.483, 17.196], [0.109, 3.458, 16.809], [-6.652, 8.916, 17.176], [-2.67, 8.793, 17.194], [0.126, 9.032, 16.746], [-1.571, 0.947, 16.744], [1.531, 6.026, 16.57], [-6.156, 7.052, 14.671], [-3.037, 7.02, 14.786], [0.021, 7.051, 14.582], [-7.658, 4.387, 14.6], [-4.584, 4.402, 14.716], [-1.491, 4.409, 14.661], [1.515, 4.367, 14.505], [-4.59, 9.663, 14.717], [-6.095, 1.764, 14.638], [-3.029, 1.758, 14.574], [0.008, 1.747, 14.596], [3.037, 7.034, 14.565], [-4.57, 7.905, 13.585], [-1.543, 7.913, 13.515], [1.525, 7.929, 13.428], [-6.099, 5.279, 13.527], [-3.051, 5.287, 13.561], [-0.017, 5.285, 13.438], [3.054, 5.272, 13.428], [-7.642, 2.614, 13.505], [-4.579, 2.657, 13.492], [-1.514, 2.654, 13.468], [1.519, 2.613, 13.412], [0.014, -0.022, 13.474], [-7.604, 6.143, 12.304], [-4.567, 6.162, 12.402], [-1.558, 6.166, 12.356], [-9.145, 3.485, 12.32], [-6.105, 3.519, 12.351], [-3.058, 3.545, 12.358], [-0.013, 3.517, 12.292], [-6.07, 8.782, 12.343], [-3.067, 8.776, 12.382], [-0.023, 8.813, 12.322], [-1.512, 0.882, 12.304], [1.52, 6.162, 12.284], [-6.099, 7.042, 10.059], [-3.049, 7.042, 10.059], [0.0, 7.042, 10.059], [-7.624, 4.401, 10.059], [-4.574, 4.401, 10.059], [-1.525, 4.401, 10.059], [1.525, 4.401, 10.059], [-4.574, 9.683, 10.059], [-6.099, 1.761, 10.059], [-3.049, 1.761, 10.059], [0.0, 1.761, 10.059], [3.049, 7.042, 10.059], [-7.624, 6.161, 7.792], [-4.575, 6.161, 7.792], [-1.525, 6.161, 7.792], [-9.149, 3.52, 7.792], [-6.1, 3.52, 7.792], [-3.05, 3.52, 7.792], [-0.001, 3.52, 7.792], [-6.1, 8.802, 7.792], [-3.05, 8.802, 7.792], [-0.001, 8.802, 7.792], [-1.525, 0.88, 7.792], [1.524, 6.161, 7.792], [-4.575, 7.922, 6.618], [-1.525, 7.922, 6.618], [1.524, 7.922, 6.618], [-6.099, 5.281, 6.618], [-3.05, 5.281, 6.618], [-0.001, 5.281, 6.618], [3.049, 5.281, 6.618], [-7.624, 2.641, 6.618], [-4.575, 2.641, 6.618], [-1.525, 2.641, 6.618], [1.524, 2.641, 6.618], [4.574, 7.922, 6.618], [-6.099, 7.042, 5.5], [-3.05, 7.042, 5.5], [-0.0, 7.042, 5.5], [-7.624, 4.401, 5.5], [-4.575, 4.401, 5.5], [-1.525, 4.401, 5.5], [1.524, 4.401, 5.5], [-4.575, 9.683, 5.5], [-6.099, 1.761, 5.5], [-3.05, 1.761, 5.5], [-0.0, 1.761, 5.5], [3.049, 7.042, 5.5], [-11.235, 11.192, 19.39], [-2.633, 10.768, 19.379], [-4.823, 8.834, 19.306], [-6.909, 10.985, 19.375], [-9.021, 13.024, 19.382], [-11.108, 15.205, 19.35], [-4.701, 12.975, 19.354], [-6.807, 15.001, 19.346], [-13.48, 9.268, 19.286], [-2.481, 14.794, 19.353], [-9.144, 9.033, 19.383], [-13.38, 11.341, 19.217], [-4.763, 10.914, 19.206], [-6.965, 8.924, 19.245], [-9.08, 11.038, 19.431], [-11.144, 13.209, 19.435], [-2.56, 12.779, 19.46], [-6.88, 12.996, 19.423], [-8.964, 15.096, 19.211], [-4.922, 6.735, 19.217], [-4.641, 14.956, 19.467], [-11.318, 9.134, 19.276], [-11.326, 9.147, 21.452], [-13.391, 11.308, 21.426], [-4.908, 6.759, 21.418], [-6.973, 8.918, 21.451], [-9.078, 11.063, 21.506], [-11.169, 13.231, 21.503], [-4.782, 10.842, 21.434], [-6.86, 12.997, 21.501], [-8.948, 15.159, 21.425], [-2.555, 12.765, 21.506], [-4.646, 14.923, 21.51], [-11.236, 11.184, 21.48], [-2.637, 10.713, 21.473], [-4.846, 8.799, 21.428], [-6.923, 10.953, 21.474], [-9.012, 13.112, 21.454], [-11.083, 15.279, 21.46], [-4.71, 12.88, 21.467], [-6.8, 15.037, 21.465], [-13.451, 9.27, 21.43], [-2.483, 14.807, 21.47], [-9.147, 9.032, 21.478], [-11.226, 11.195, 23.605], [-2.632, 10.715, 23.605], [-4.85, 8.794, 23.605], [-6.929, 10.955, 23.605], [-9.008, 13.116, 23.605], [-11.087, 15.276, 23.605], [-4.711, 12.876, 23.605], [-6.79, 15.036, 23.605], [-13.444, 9.274, 23.605], [-2.494, 14.796, 23.605], [-9.147, 9.034, 23.605], [-13.374, 11.315, 23.605], [-4.78, 10.835, 23.605], [-6.998, 8.914, 23.605], [-9.077, 11.075, 23.605], [-11.157, 13.236, 23.605], [-2.563, 12.755, 23.605], [-6.86, 12.996, 23.605], [-8.939, 15.156, 23.605], [-4.919, 6.754, 23.605], [-4.642, 14.916, 23.605], [-11.295, 9.154, 23.605], [-11.295, 9.154, 25.717], [-13.374, 11.315, 25.717], [-4.919, 6.754, 25.717], [-6.998, 8.914, 25.717], [-9.078, 11.075, 25.717], [-11.157, 13.236, 25.717], [-4.781, 10.835, 25.717], [-6.86, 12.996, 25.717], [-8.939, 15.156, 25.717], [-2.563, 12.756, 25.717], [-4.642, 14.916, 25.717], [-11.226, 11.195, 25.717], [-2.632, 10.715, 25.717], [-4.85, 8.794, 25.717], [-6.929, 10.955, 25.717], [-9.008, 13.116, 25.717], [-11.087, 15.276, 25.717], [-4.711, 12.876, 25.717], [-6.79, 15.036, 25.717], [-13.444, 9.274, 25.717], [-2.494, 14.796, 25.717], [-9.147, 9.034, 25.717]]}, "structure_relaxed_by_DFT": {"cell_angstrom": [[4.574, 7.923, 0.0], [-10.673, 2.641, 0.0], [0.0, 0.0, 31.217]], "elements": ["Al", "Al", "Al", "Al", "Al", "Al", "Al", "Al", "Al", "Al", "Al", "Al", "Ti", "Ti", "Ti", "Ti", "Ti", "Ti", "Ti", "Ti", "Ti", "Ti", "Ti", "Ti", "C", "C", "C", "C", "C", "C", "C", "C", "C", "C", "C", "C", "Ti", "Ti", "Ti", "Ti", "Ti", "Ti", "Ti", "Ti", "Ti", "Ti", "Ti", "Ti", "Al", "Al", "Al", "Al", "Al", "Al", "Al", "Al", "Al", "Al", "Al", "Al", "Ti", "Ti", "Ti", "Ti", "Ti", "Ti", "Ti", "Ti", "Ti", "Ti", "Ti", "Ti", "C", "C", "C", "C", "C", "C", "C", "C", "C", "C", "C", "C", "Ti", "Ti", "Ti", "Ti", "Ti", "Ti", "Ti", "Ti", "Ti", "Ti", "Ti", "Ti", "Ti", "Ti", "Ti", "Ti", "Ti", "Ti", "Ti", "Ti", "Ti", "Ti", "Ti", "N", "N", "N", "N", "N", "N", "N", "N", "N", "N", "N", "Ti", "Ti", "Ti", "Ti", "Ti", "Ti", "Ti", "Ti", "Ti", "Ti", "Ti", "N", "N", "N", "N", "N", "N", "N", "N", "N", "N", "N", "Ti", "Ti", "Ti", "Ti", "Ti", "Ti", "Ti", "Ti", "Ti", "Ti", "Ti", "N", "N", "N", "N", "N", "N", "N", "N", "N", "N", "N", "Ti", "Ti", "Ti", "Ti", "Ti", "Ti", "Ti", "Ti", "Ti", "Ti", "Ti", "N", "N", "N", "N", "N", "N", "N", "N", "N", "N", "N"], "positions_angstrom": [[-7.835, 6.052, 16.764], [-4.914, 6.548, 17.108], [-0.979, 6.426, 17.111], [-9.24, 3.363, 17.045], [-6.222, 3.54, 16.817], [-2.95, 4.42, 17.102], [0.131, 3.438, 16.785], [-6.543, 8.936, 17.045], [-2.704, 8.804, 17.112], [0.144, 8.962, 16.747], [-1.559, 0.934, 16.738], [1.543, 5.98, 16.612], [-6.158, 7.055, 14.664], [-3.029, 7.016, 14.79], [0.025, 7.056, 14.595], [-7.661, 4.39, 14.611], [-4.586, 4.409, 14.724], [-1.478, 4.418, 14.673], [1.522, 4.378, 14.526], [-4.584, 9.657, 14.731], [-6.096, 1.759, 14.646], [-3.027, 1.777, 14.616], [0.023, 1.749, 14.599], [3.043, 7.039, 14.576], [-4.567, 7.903, 13.575], [-1.538, 7.918, 13.513], [1.529, 7.943, 13.45], [-6.099, 5.28, 13.524], [-3.047, 5.289, 13.555], [-0.009, 5.289, 13.442], [3.053, 5.279, 13.429], [-7.637, 2.616, 13.508], [-4.577, 2.663, 13.512], [-1.51, 2.658, 13.484], [1.523, 2.619, 13.412], [0.017, -0.018, 13.478], [-7.602, 6.149, 12.314], [-4.564, 6.162, 12.402], [-1.552, 6.171, 12.362], [-9.142, 3.486, 12.33], [-6.098, 3.522, 12.363], [-3.054, 3.544, 12.371], [-0.013, 3.522, 12.307], [-6.068, 8.788, 12.346], [-3.063, 8.78, 12.389], [-0.012, 8.822, 12.339], [-1.514, 0.889, 12.321], [1.523, 6.175, 12.298], [-6.099, 7.042, 10.059], [-3.049, 7.042, 10.059], [0.0, 7.042, 10.059], [-7.624, 4.401, 10.059], [-4.574, 4.401, 10.059], [-1.525, 4.401, 10.059], [1.525, 4.401, 10.059], [-4.574, 9.683, 10.059], [-6.099, 1.761, 10.059], [-3.049, 1.761, 10.059], [0.0, 1.761, 10.059], [3.049, 7.042, 10.059], [-7.624, 6.161, 7.792], [-4.575, 6.161, 7.792], [-1.525, 6.161, 7.792], [-9.149, 3.52, 7.792], [-6.1, 3.52, 7.792], [-3.05, 3.52, 7.792], [-0.001, 3.52, 7.792], [-6.1, 8.802, 7.792], [-3.05, 8.802, 7.792], [-0.001, 8.802, 7.792], [-1.525, 0.88, 7.792], [1.524, 6.161, 7.792], [-4.575, 7.922, 6.618], [-1.525, 7.922, 6.618], [1.524, 7.922, 6.618], [-6.099, 5.281, 6.618], [-3.05, 5.281, 6.618], [-0.001, 5.281, 6.618], [3.049, 5.281, 6.618], [-7.624, 2.641, 6.618], [-4.575, 2.641, 6.618], [-1.525, 2.641, 6.618], [1.524, 2.641, 6.618], [4.574, 7.922, 6.618], [-6.099, 7.042, 5.5], [-3.05, 7.042, 5.5], [-0.0, 7.042, 5.5], [-7.624, 4.401, 5.5], [-4.575, 4.401, 5.5], [-1.525, 4.401, 5.5], [1.524, 4.401, 5.5], [-4.575, 9.683, 5.5], [-6.099, 1.761, 5.5], [-3.05, 1.761, 5.5], [-0.0, 1.761, 5.5], [3.049, 7.042, 5.5], [-11.224, 11.202, 19.358], [-2.616, 10.757, 19.344], [-4.842, 8.864, 19.287], [-6.938, 10.988, 19.348], [-9.023, 13.027, 19.306], [-11.144, 15.211, 19.304], [-4.689, 12.947, 19.319], [-6.754, 15.004, 19.31], [-13.466, 9.273, 19.277], [-2.514, 14.806, 19.32], [-9.138, 9.041, 19.339], [-13.386, 11.335, 19.175], [-4.77, 10.899, 19.172], [-6.972, 8.933, 19.21], [-9.077, 11.04, 19.38], [-11.15, 13.213, 19.359], [-2.561, 12.778, 19.389], [-6.876, 12.999, 19.363], [-8.961, 15.11, 19.14], [-4.918, 6.747, 19.152], [-4.641, 14.949, 19.402], [-11.325, 9.143, 19.22], [-11.329, 9.15, 21.386], [-13.397, 11.308, 21.371], [-4.902, 6.762, 21.347], [-6.971, 8.922, 21.396], [-9.076, 11.072, 21.441], [-11.168, 13.233, 21.43], [-4.775, 10.846, 21.384], [-6.862, 13.002, 21.429], [-8.951, 15.155, 21.343], [-2.551, 12.772, 21.434], [-4.648, 14.928, 21.435], [-11.233, 11.189, 21.43], [-2.632, 10.719, 21.42], [-4.85, 8.801, 21.388], [-6.927, 10.961, 21.427], [-9.014, 13.116, 21.395], [-11.088, 15.281, 21.402], [-4.709, 12.887, 21.418], [-6.798, 15.038, 21.409], [-13.451, 9.268, 21.388], [-2.489, 14.808, 21.414], [-9.15, 9.036, 21.422], [-11.228, 11.198, 23.55], [-2.634, 10.718, 23.55], [-4.852, 8.797, 23.55], [-6.931, 10.958, 23.55], [-9.01, 13.118, 23.55], [-11.089, 15.279, 23.55], [-4.713, 12.878, 23.55], [-6.792, 15.039, 23.55], [-13.446, 9.277, 23.55], [-2.496, 14.799, 23.55], [-9.149, 9.037, 23.55], [-13.376, 11.318, 23.55], [-4.782, 10.838, 23.55], [-7.0, 8.917, 23.55], [-9.079, 11.078, 23.55], [-11.159, 13.238, 23.55], [-2.565, 12.758, 23.55], [-6.862, 12.998, 23.55], [-8.941, 15.159, 23.55], [-4.921, 6.756, 23.55], [-4.644, 14.919, 23.55], [-11.297, 9.157, 23.55], [-11.297, 9.157, 25.663], [-13.376, 11.318, 25.663], [-4.921, 6.756, 25.663], [-7.0, 8.917, 25.663], [-9.08, 11.078, 25.663], [-11.159, 13.238, 25.663], [-4.783, 10.838, 25.663], [-6.862, 12.998, 25.663], [-8.941, 15.159, 25.663], [-2.565, 12.758, 25.663], [-4.644, 14.919, 25.663], [-11.228, 11.198, 25.663], [-2.634, 10.718, 25.663], [-4.852, 8.797, 25.663], [-6.931, 10.958, 25.663], [-9.01, 13.118, 25.663], [-11.089, 15.279, 25.663], [-4.713, 12.878, 25.663], [-6.792, 15.039, 25.663], [-13.446, 9.277, 25.663], [-2.496, 14.799, 25.663], [-9.149, 9.037, 25.663]]}, "notes_on_the_results": {"warnings": ["The ceramic's highest atom, from which the height is taken, is one Al that stands 0.24 Å higher than the top of the bare face. It needn't have risen alone."]}, "run_times": ["search of a film's placings with PET-MAD (184 atoms): 92 s on 16 vCPUs (Intel Xeon).", "r²SCAN+rVV10 relaxation of a slab, 5 runs (88 to 184 atoms): 48 to 876 s each on 16 vCPUs (AMD EPYC, Intel Xeon)."]}